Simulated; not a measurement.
{"formula": "CdIrBr6", "space_group": "C2/m", "property": "band gap", "method": {"name": "HSE06, without phonons or spin–orbit coupling", "program": "The DFT code (and the DFT code for the ground state's spin–orbit coupling)", "known_error": "In our one test on a magnet of a 4d or 5d metal HSE06's gap was about 2 eV wider than the measured one, and in 44 magnetic insulators of 3d metals it missed by 0.7 eV on average."}, "notes": ["Whether the gap is direct is judged in the zone of the magnetic cell, which is twice as large as the crystal's primitive cell and folds its bands.", "HSE06 with spin–orbit coupling isn't set up here for magnets.", "Spin–orbit coupling, which is left out, may change this gap.", "An atomic sphere holds only a third to three quarters of a 4d or 5d ion's spin.", "The remaining notes are on the crystal's structure and ground state.", "The ground state's two gaps alone don't show whether spin–orbit coupling has inverted the bands.", "The magnetic orders were compared without spin–orbit coupling, which is strong on Ir, and can change which is lowest.", "r²SCAN+rVV10 can choose the wrong magnetic order, or give one to a crystal that really has none."], "caution": "The crystal's structure or ground state is in some doubt; see the notes after the results.", "values": {"band_gap_eV": 1.11, "gap_type": "direct", "least_direct_gap_eV": 1.11, "band_gap_with_spin_orbit_eV": null, "sizes_of_the_largest_moments_within_atomic_spheres_μB": {"Ir": 0.58}}, "structure": {"cell": {"a": 8.021, "b": 10.041, "c": 6.817, "beta": 109.26}, "sites": [["Cd", "2a", 0, 0, 0], ["Ir", "2c", 0, 0, 0.5], ["Br", "4i", 0.2677, 0, 0.4028], ["Br", "8j", 0.1264, 0.1731, 0.7719]], "relaxed_in": "r²SCAN+rVV10", "starting_structure": "a calculated one from the Alexandria database"}, "ground_state": {"method": "r²SCAN+rVV10", "program": "The DFT code, and the DFT code for spin–orbit coupling, in r²SCAN's locally collinear form", "energy_above_hull_meV_per_atom": 100, "band_gap_eV": 0.21, "band_gap_with_spin_orbit_eV": 0.35, "magnetic_order": "antiferromagnetic", "kind_of_order_is_decided_in_this_method": false}, "notes_on_the_results": {"notes": ["The remaining notes are on the crystal's structure and ground state.", "Started from a learned potential's guess instead, DFT relaxes the crystal into another form, with space group C2/m and 29.59 Å³ per atom, which is 19 meV per atom lower, and which the energy above the hull doesn't count.", "The magnetic order is undecided, since the lowest states are too close to rank with confidence.", "The gap depends on the order: in r²SCAN+rVV10 and on the same k-points, another state, with a net moment of 1.0 μB per formula unit, has a gap that is 0.07 eV narrower.", "Spin–orbit coupling takes the ground state's largest spin moment from 0.50 to 0.33 μB.", "The two runs' gaps are 0.35 eV with the coupling and 0.22 eV without it. The gap with the coupling is given as it stands, so its difference from the ground state's own gap includes the change of PAW data. The spins' common axis was held where it started, and another may be lower in energy.", "With spin–orbit coupling, Ir's spin density can point many ways within each atom, and r²SCAN has no unique form for that. The run with it takes the locally collinear form, which follows the spin's direction at each point. The gap and Ir's spin can depend strongly on that choice, and on the code. The projected form, which is the DFT code's default and takes only the spin along one axis, tends to give narrower gaps, and the multicollinear form wider ones. None is known to be the most accurate."]}, "run_times": {"this_property": ["HSE06 single point with band energies, 2 runs (16 atoms, 18 k-points, spin-polarised): 65 s (bands at 5 k-points) and 66 s (bands at 4 k-points) on 16 vCPUs (Intel Xeon)."]}}